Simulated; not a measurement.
{"formula": "TiNbSi2As2", "space_group": "P4mm", "property": "Bader charges", "method": {"name": "r²SCAN, with Bader's analysis of the density", "program": "our DFT code", "known_error": "In our tests on over 100 crystals, our DFT code's and VASP's mean charges of an element differed by 0.01 e in the median, and by about 0.3 e at most, in perchlorates, where our DFT code's match a calculation with all the electrons."}, "notes": ["Sites are numbered by element in the order of the structure's list, and are given only where an element's atoms differ by 0.05 e or more.", "A Bader charge is not an oxidation state: in a salt it's usually smaller, and in an alloy it also counts how the atoms share the space.", "Our own script averages the atoms' charges, and gives any maximum of the density on a bond between two like atoms of a non-metal or metalloid to those atoms.", "Electrons between the atoms, as in an electride, count as an atom's unless the density has a maximum there."], "structure": {"cell": {"a": 3.483, "c": 7.88}, "sites": [["Ti", "1a", 0, 0, 0], ["Nb", "1b", 0.5, 0.5, 0.485], ["Si", "2c", 0.5, 0, 0.7444], ["As", "1a", 0, 0, 0.3481], ["As", "1b", 0.5, 0.5, 0.1229]], "relaxed_in": "r²SCAN", "starting_structure": "a calculated one from the Open Quantum Materials Database"}, "values": {"mean_charges_e": {"Ti": 1.4, "Nb": 1.19, "Si": -0.47, "As": -0.82}, "charges_of_unlike_sites_e": {"As1": -0.78, "As2": -0.86}, "mean_basin_volumes_Å3": {"Ti": 9.8, "Nb": 13.6, "Si": 15.9, "As": 20.1}}, "ground_state": {"method": "r²SCAN", "program": "our DFT code", "energy_above_hull_meV_per_atom": 16, "magnetic_order": "none"}, "run_times": {"this_property": ["Our DFT code, r²SCAN single point with Bader charges (6 atoms, 968 k-points): 21 s on 4 vCPUs (AMD EPYC)."]}}